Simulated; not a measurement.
{"formula": "LaMg11Al", "space_group": "C2/m", "property": "Bader charges", "method": {"name": "r²SCAN, with Bader's analysis of the density", "program": "our DFT code", "known_error": "In our tests on over 100 crystals, our DFT code's and VASP's mean charges of an element differed by 0.01 e in the median, and by about 0.3 e at most, in perchlorates, where our DFT code's match a calculation with all the electrons."}, "notes": ["Sites are numbered by element in the order of the structure's list, and are given only where an element's atoms differ by 0.05 e or more.", "A Bader charge is not an oxidation state: in a salt it's usually smaller, and in an alloy it also counts how the atoms share the space.", "Our own script averages the atoms' charges, and gives any maximum of the density on a bond between two like atoms of a non-metal or metalloid to those atoms.", "Electrons between the atoms, as in an electride, count as an atom's unless the density has a maximum there."], "structure": {"cell": {"a": 5.833, "b": 14.522, "c": 7.744, "beta": 111.8}, "sites": [["La", "2a", 0, 0, 0], ["Mg", "2c", 0, 0, 0.5], ["Mg", "4e", 0.25, 0.25, 0], ["Mg", "8j", 0.1054, 0.3941, 0.2176], ["Mg", "8j", 0.1805, 0.1743, 0.3564], ["Al", "2d", 0, 0.5, 0.5]], "relaxed_in": "r²SCAN", "starting_structure": "a calculated one from the Materials Project"}, "values": {"mean_charges_e": {"La": 1.11, "Mg": 0.76, "Al": -5.04}, "charges_of_unlike_sites_e": {"Mg1": 0.93, "Mg2": 0.7, "Mg3": 0.75, "Mg4": 0.75}, "mean_basin_volumes_Å3": {"La": 29.7, "Mg": 14.9, "Al": 67.7}, "electrons_outside_the_atoms_per_formula_unit": 4.39}, "ground_state": {"method": "r²SCAN", "program": "our DFT code", "energy_above_hull_meV_per_atom": 12, "magnetic_order": "none"}, "notes_on_the_results": {"notes": ["The density has maxima away from the nuclei, whose 4.39 electrons per formula unit belong to no atom.", "The basins leave out 14% of the cell, where the density is under 0.001 electrons per bohr³ or belongs to no atom."]}, "run_times": {"this_property": ["Our DFT code, r²SCAN single point with Bader charges (13 atoms, 375 k-points): 43 s on 16 vCPUs (AMD EPYC)."]}}